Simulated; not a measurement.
{"formula": "CuInSe2", "space_group": "I-42d", "property": "the band gap in LAK, TASK, mTASK or HLE17, semilocal stand-ins for a hybrid", "method": {"name": "a meta-GGA made for gaps, starting from the crystal as relaxed in r²SCAN", "program": "VASP 6.6.1", "settings": {"functional": "TASK"}, "run_in": "TASK", "in_general": "Each meta-GGA is self-consistent on the ground state's structure and magnetic order, without spin–orbit coupling. In our tests against measured gaps, mean errors for s–p semiconductors and wide-gap insulators were: TASK +0.1 and −0.5 eV, mTASK +0.4 and +0.5, LAK −0.2 and −2.4, HLE17 −0.3 and −1.7, and r²SCAN −0.6 and −2.5. All were low for oxides with empty d shells, and TASK averaged −0.7 in oxides and fluorides. VASP gives the levels, and our own scripts find the band edges. Any check in GPAW calls Libxc through a wrapper of our own for LAK and HLE17, and makes some of its PAW files afresh."}, "structure": {"cell": {"a": 5.803, "c": 11.672}, "sites": [["Cu", "4a", 0, 0, 0], ["In", "4b", 0, 0, 0.5], ["Se", "8d", 0.2203, 0.25, 0.125]], "relaxed_in": "r²SCAN", "starting_structure": "a measured one from the Crystallography Open Database"}, "values": {"band_gap_in_TASK_in_eV": 0.5, "excess_of_the_least_direct_gap_over_the_band_gap_in_TASK_in_eV": 0}, "notes_on_the_results": {"notes": ["Band gap in TASK, by VASP, on the structure that r²SCAN gave: 0.50 eV, direct, at Γ.", "Band gap in r²SCAN itself, by our DFT code in the ground state: none, or under 0.05 eV, as the valence and conduction bands touch or nearly do. Both edges are at Γ. The bands cross or nearly do, for instance at Γ."]}, "run_times": {"this_calculation": ["VASP, TASK ground state and band-edge search (8 atoms, 147 k-points): 3.0 min on 16 vCPUs (AMD EPYC)."]}}